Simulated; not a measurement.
{"step": "H2O* + I* → HI* + OH*", "face": "tetragonal WSi₂(112)", "about": "Part of a network of reactions for the thermal atomic layer deposition of WSi2 on itself. The slab was cut from the crystal at rev-vdW-DF2's lattice (a = 3.226, c = 7.858 Å), and is 8.4 Å thick, with its lowest 57% of atoms held and Si outermost. In rev-vdW-DF2 it had the lowest surface energy of 19 endings of 9 low-index faces that aren't polar, each in its smallest cell, at chemical potentials midway between those of the film's equilibria with its two neighbouring solids. In rev-vdW-DF2's tests of this slab with Cl, CO and an adatom, a finer k-mesh than the energies' moved an energy of adsorption by up to 0.005 eV (0.3%), a wider cell (where the site was the same) by 0.04 eV (2.4%), and more held layers by 0.09 eV (5.5%), where the percentages are of those energies' mean size. Its outer atoms shift off their symmetric places, in patterns that lie within 0.02 eV a cell of one another. The film is taken to be this form of the crystal, though it may grow in another, or be amorphous.", "method": "Plane-wave PAW DFT in our DFT code. rev-vdW-DF2 made the structures and vibrations, from starts that learned potentials proposed, and r²SCAN+rVV10, optB88-vdW and RPBE are single points on those structures. optB88-vdW is close kin to rev-vdW-DF2, so their agreement shows little, and RPBE has no dispersion, so it binds large fragments too weakly. A star marks what is adsorbed. Each fragment is alone in its cell on a clean face, where a film that grows is crowded and rough. Energies are electronic, with no zero-point energy unless they say so. The slab is W24Si60, with its lowest 48 atoms held, in a cell of 1.24 nm² by 25 Å, with a dipole correction. Its k-mesh is 2×2 shifted for structures and 3×3 for energies, which are extrapolated from a Gaussian smearing of 0.2 eV. Each energy had a search for lower electronic states. rev-vdW-DF2's also tested for a magnet, and the other methods have spin only where it found one. Wavenumbers are with the slab held still, so by the reduced mass the stretch of a bond to one of its atoms is too low, by up to about half where that atom is much the lighter. Reactants and products are each at their lowest found, and apart, from runs that aren't among those timed here. Atoms count as bonded within 1.22 times the sum of their covalent radii plus 0.1 Å, and hollows of different stacking aren't told apart.", "search": "The learned potential PET-MAD began 18 scans and 40 guesses with the bonds half made, and refined the lowest, which it also tried at 24 other places. Another learned potential climbed from 32 copies of the lowest tops. DFT tried 4 of the lowest paths, and a lower one may exist. Moves between sites and conformers are taken to be faster than the step. One calculator jumped between all these structures, which is the likely cause of any warning on its trajectory's energy.", "known_errors": ["Against 15 barriers of small molecules on Ru, Rh, Ir and NiAl, derived from measurements (three are those of functionals that match molecular beams, one of them RPBE), the mean absolute error was 0.41 eV (46% of the mean size) in rev-vdW-DF2, 0.50 (55%) in r²SCAN+rVV10, 0.35 (39%) in optB88-vdW and 0.16 (18%) in RPBE. On average rev-vdW-DF2 put the 7 from the gas 0.56 eV (77%) too low, the 5 splittings on the surface 0.29 eV (31%) too low and the 3 recombinations 0.28 eV (22%) too high. In rev-vdW-DF2, 29 differences between them of over 0.2 eV (0.87 on average) were 58% off, and 86% had the right sign. So rev-vdW-DF2 missed our pass mark (0.2 eV and 25%, with differences under 50% off and 85% right in sign). RPBE met it. Trends between faces are barely tested. No measured case had a halogen, a precursor or a large ligand, or was on Mo or a silicide.", "A random 162 steps were searched again on PET-MAD alone, about three times as hard and from another seed. In rev-vdW-DF2 its top was over 0.1 eV lower (about 14% of a typical barrier) in 24, and that much higher in 11. Only 10 of the lower ones were converged saddles that lead to the products, and those were at most 0.5 eV lower.", "As a test of the program alone, VASP made r²SCAN+rVV10 single points on the same structures for 1099 steps of smaller fragments without spin. Its barriers differed from our DFT code's by a mean 0.004 eV (0.6% of their mean size), and by at most 0.03."], "outcome": "The top is a saddle that was converged on DFT's forces, with a negative curvature along its mode. DFT relaxations from its two sides gave the structures before and after it. Those could stop at 0.05 eV/Å, so either may be a shelf and no true minimum.", "top_above_the_reactants_eV": {"rev-vdW-DF2": 0.29, "r²SCAN+rVV10": 0.38, "optB88-vdW": 0.27, "RPBE": 0.39, "range": "0.12 eV, 36% of their mean size (0.11 eV without RPBE)"}, "reaction_energy_eV": {"rev-vdW-DF2": 0.34, "r²SCAN+rVV10": 0.44, "optB88-vdW": 0.28, "RPBE": 0.34, "range": "0.16 eV, 46% of their mean size (0.16 eV without RPBE)", "signs": "agree"}, "rates": {"about": "By transition-state theory, at kT/h over the highest in free energy of the top and the two sides, with no tunnelling, diffusion or count of equivalent paths. Where two fragments meet, a constant is per site, and is to be multiplied by both coverages. The adsorbate's atoms vibrate harmonically on a rigid slab, with imaginary modes and those under 50 cm⁻¹ raised to that, which understates the entropy of what is loosely bound.", "°C": [200, 300, 400], "forward": {"rev-vdW-DF2_zero_point_change_to_the_top_eV": -0.17, "rev-vdW-DF2_prefactor_over_the_top_at_300_°C_per_s": "1.1e+12", "log10_rate_constant_per_s": {"rev-vdW-DF2": [10.7, 10.9, 11.1], "r²SCAN+rVV10": [9.6, 10.1, 10.4], "optB88-vdW": [11.0, 11.1, 11.3], "RPBE": [9.7, 10.1, 10.4], "range": [1.4, 1.0, 0.9], "range_without_RPBE": [1.4, 1.0, 0.9]}}, "backward": {"rev-vdW-DF2_zero_point_change_to_the_top_eV": -0.02, "rev-vdW-DF2_prefactor_over_the_top_at_300_°C_per_s": "1.8e+12", "log10_rate_constant_per_s": {"rev-vdW-DF2": [13.0, 12.9, 12.8], "r²SCAN+rVV10": [13.0, 13.0, 12.9], "optB88-vdW": [12.7, 12.6, 12.5], "RPBE": [12.0, 12.0, 12.1], "range": [1.0, 1.0, 0.8], "range_without_RPBE": [0.3, 0.4, 0.4]}}}, "in_rev-vdW-DF2": {"apart": {"H2O*": "O to 1 Si", "I*": "I to 1 Si", "HI*": "no bond to the slab", "OH*": "O to 1 Si"}, "along_the_path": {"before": {"eV_against_the_top_on_the_structures_mesh": -0.4, "parting_O1–H3_Å": 1.0, "forming_H3–I4_Å": 2.75, "bonded": "O to 1 Si; I to 1 Si"}, "top": {"eV_against_the_top_on_the_structures_mesh": 0.0, "parting_O1–H3_Å": 1.47, "forming_H3–I4_Å": 1.78, "bonded": "O to 1 Si; I to 1 Si"}, "after": {"eV_against_the_top_on_the_structures_mesh": -0.03, "parting_O1–H3_Å": 1.87, "forming_H3–I4_Å": 1.67, "bonded": "O to 1 Si"}}, "at_the_top": {"bonds_to_the_slab_Å": {"O1–Si(s)": [1.73], "I4–Si(s)": [3.1]}, "own_bonds_Å": {"O1–H2": 0.98, "H3–I4": 1.78}, "bader_charge_e": -0.7, "bader_charges_e": {"O1": -1.33, "H2": 0.58, "H3": 0.25, "I4": -0.2}, "work_function_eV": {"clean": 4.63, "with_it": 4.39}, "largest_move_of_a_slab_atom_Å": 0.09, "wavenumbers_cm-1": "246i 21 44 86 127 213 419 645 754 898 1016 3632", "structure_Å": "O1 0.00 0.00 1.76; H2 -0.37 -0.66 2.38; H3 0.98 0.95 2.30; I4 2.16 2.15 2.88; Si(s) -0.10 -0.22 0.05; Si(s) 2.99 2.95 -0.01"}}, "notes": ["In rev-vdW-DF2, r²SCAN+rVV10 the top lies below the reactants or the products, so the barrier is only the rise to the higher of those."], "notes_on_the_results": {"doubts": ["The minimum just before the top, with the reactants side by side, lies 0.15 eV below them apart, so the barrier from there is that much higher."]}, "run_times": ["a search for a fragment's poses with the learned potential PET-MAD (87 atoms): 291 s on 16 vCPUs (AMD EPYC).", "a search for a step's saddles with the learned potential PET-MAD (88 atoms): 1,446 s on 16 vCPUs (AMD EPYC).", "rev-vdW-DF2 search for a saddle and its ends in our DFT code, with the learned potential PET-MAD choosing the steps, 2 runs (88 atoms): 275 to 480 s each on 16 vCPUs (AMD EPYC).", "rev-vdW-DF2 relaxation of a slab in our DFT code (84 atoms): 26 s on 16 vCPUs (AMD EPYC).", "rev-vdW-DF2 single point on a slab in our DFT code, with a search for lower electronic states, 3 runs (84 to 88 atoms): 16 to 212 s each on 16 vCPUs (AMD EPYC).", "r²SCAN+rVV10 single point on a slab in our DFT code, with a search for lower electronic states, 2 runs (84 to 88 atoms): 82 to 169 s each on 16 vCPUs (AMD EPYC, Intel Xeon).", "optB88-vdW single point on a slab in our DFT code, with a search for lower electronic states, 2 runs (84 to 88 atoms): 29 to 38 s each on 16 vCPUs (AMD EPYC).", "RPBE single point on a slab in our DFT code, with a search for lower electronic states, 2 runs (84 to 88 atoms): 19 to 45 s each on 16 vCPUs (AMD EPYC, Intel Xeon).", "searches for saddles and their ends with a learned potential, and not DFT (88 atoms): 17 s on one shared H100.", "rev-vdW-DF2 force constants of an adsorbate by finite differences in our DFT code (88 atoms): 388 s on 16 vCPUs (Intel Xeon)."]}